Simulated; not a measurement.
{"formula": "Hf3RuAl3Ge2", "space_group": "P-62m", "property": "relaxed structure and formation energy", "method": {"name": "r²SCAN", "program": "dft", "known_error": "On alloys and other crystals with few anions or none in our tests, it missed measured formation enthalpies by 0.05 eV per atom and volumes by 1.5% on average. Its competing phases and elements may have used any of our builds. Put on one zero, their energies agreed within 0.13 meV per atom in nine of ten, but about one magnetic run in fifty ended in another state."}, "notes": ["A learned potential took the relaxation's first steps, and DFT finished it. No distortion of lower symmetry was looked for, except any that an order of spins or orbitals brings, so the crystal may be unstable against one.", "The values with spin–orbit coupling rest on a further run, with no atom moved and the spins started along c. All the others leave it out.", "The hull is built from a list of measured and predicted phases of these elements, in the same method. Most of those were relaxed by a learned potential and then loosely by DFT, which in a few left the potential's cell as it was.", "In our tests the cohesive energies of 22 transition metals missed by 0.4 eV per atom on average, and a compound carries its elements' errors in proportion.", "The states at the Fermi level are averaged over about 0.1 eV.", "Our list of phases has no other structure of this formula, so none was compared."], "caution": "Some of these results are doubtful; see the notes after them.", "values": {"formation_energy_eV_per_atom": -0.649, "energy_above_hull_meV_per_atom": 74, "cohesive_energy_eV_per_atom": 5.53, "band_gap_eV": 0.0, "states_at_fermi_level_per_eV_per_atom": 0.5, "unenhanced_sommerfeld_coefficient_mJ_per_K2_per_mol_of_atoms": 1.19, "density_g_per_cm3": 9.41, "volume_Å3_per_atom": 16.92, "magnetic_order": "ferromagnetic", "kind_of_order_is_decided_in_this_method": false, "net_moment_μB_per_formula_unit": 0.3, "formation_energy_with_spin_orbit_eV_per_atom": -0.652, "band_gap_with_spin_orbit_eV": 0.0, "dimensions_of_bonding": 3, "is_polar": false, "nearest_neighbours_Å": {"Ru–Al": 2.55, "Al–Ge": 2.59, "Hf–Ru": 2.75}, "neighbours": {"Hf": "1 Ru at 2.75 Å, 4 Ge at 2.83 Å, 6 Al (2 at 3.05 and 4 at 3.13 Å) and 4 Hf at 3.44 Å", "Ru": "6 Al at 2.55 Å and 3 Hf at 2.75 Å", "Al": "2 Ru at 2.55 Å, 2 Ge at 2.59 Å, 2 Al at 2.69 Å and 6 Hf (2 at 3.05 and 4 at 3.13 Å)", "Ge": "3 Al at 2.59 Å and 6 Hf at 2.83 Å"}, "shortest_distances_of_other_pairs_Å": {"Ge–Ge": 3.81}, "lowest_mixture_of_other_formulas": [{"formula": "Hf5Ge4", "space_group": "Pnma", "share_of_atoms": 0.5, "formation_energy_eV_per_atom": -0.763, "structure_is_from": "the Materials Project"}, {"formula": "RuAl2", "space_group": "Fddd", "share_of_atoms": 0.333, "formation_energy_eV_per_atom": -0.769, "structure_is_from": "the Materials Project"}, {"formula": "HfAl2", "space_group": "P6_3/mmc", "share_of_atoms": 0.167, "formation_energy_eV_per_atom": -0.512, "structure_is_from": "the Materials Project"}], "energy_above_that_mixture_meV_per_atom": 74}, "structure": {"cell": {"a": 6.604, "c": 4.032}, "sites": [["Hf", "3f", 0.4171, 0, 0], ["Ru", "1a", 0, 0, 0], ["Al", "3g", 0.7645, 0, 0.5], ["Ge", "2d", "1/3", "2/3", 0.5]], "relaxed_in": "r²SCAN", "before_relaxation": {"source": "a calculated one from the Alexandria database", "space_group": "P-62m", "cell": {"a": 6.646, "c": 4.047}, "sites": [["Hf", "3f", 0.4172, 0, 0], ["Ru", "1a", 0, 0, 0], ["Al", "3g", 0.7642, 0, 0.5], ["Ge", "2d", "1/3", "2/3", 0.5]]}}, "notes_on_the_results": {"notes": ["The formation energy is relative to hcp Hf, hcp Ru, fcc Al and diamond Ge.", "The magnetic order is undecided, since the lowest states are too close to rank with confidence. DFT often gives a metal weak moments that the real one lacks, so this one's may not be real.", "Its states at the Fermi level have no value with spin–orbit coupling, since the ground state and the further runs with it and without it don't all have the same net moment, which may or may not be the coupling's doing."]}, "run_times": {"relaxation_and_ground_state": ["The learned potential PET-MAD, first guess at the structure, which DFT may not use (9 atoms): 17 s on 4 vCPUs (AMD EPYC).", "r²SCAN single point, 12 runs: from 9 s (9 atoms, 270 k-points, light settings) to 2.5 min (18 atoms, 135 k-points, spin-polarised, light settings) on 4 vCPUs (Intel Xeon), summing to 7.5 min.", "r²SCAN single point, 3 runs (18 atoms, spin-polarised, light settings): from 47 s to 2.6 min (both of those: 162 k-points) on 16 vCPUs, summing to 4.7 min.", "r²SCAN relaxation (9 atoms, 324 k-points, 5 steps): 36 s on 4 vCPUs (Intel Xeon).", "r²SCAN relaxation, 2 runs (9 atoms, 768 k-points, 5 steps): 13 s and 21 s (spin-polarised) on 16 vCPUs (AMD EPYC).", "r²SCAN single point with band energies (9 atoms, 768 k-points, bands at 134 k-points, spin-polarised): 17 s on 16 vCPUs (AMD EPYC).", "r²SCAN single point with density of states (9 atoms, 175 k-points, 1,400-point k-mesh for the density of states, spin-polarised): 14 s on 16 vCPUs (AMD EPYC).", "r²SCAN+SOC single point with density of states (9 atoms, 175 k-points, 1,400-point k-mesh for the density of states): 35 s on 16 vCPUs (AMD EPYC).", "Together these used 2.2 vCPU-hours."]}}